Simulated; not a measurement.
{"material": "amorphous Zn₅₂Ga₃₈Si₁₀ oxide", "nominal_atomic_percent": {"Ga": 16.59, "O": 56.33, "Si": 4.37, "Zn": 22.71}, "how_its_cells_were_made": "The learned potential PET-MAD-S 1.6 cooled 6 melts of about 96 atoms (starting temperature 2900 to 3300 K) at 63 to 73 K/ps, with its pressure corrected to DFT's, to 45% of their starting temperature, and then to 300 K in a few ps. VASP, in r²SCAN+rVV10 without spin, then relaxed each glass's atoms and volume at 0 K. Springs kept the hot anions from pairing. So fast a quench leaves more disorder than a real glass has, and the composition may really crystallise or unmix.", "cell": "Number 1 of 6. One cell's values scatter about the glass's.", "atoms_in_the_cell": {"Ga": 16, "O": 54, "Si": 4, "Zn": 22}, "structure": {"method": "A learned potential's quench, last relaxed in r²SCAN+rVV10 by our DFT code.", "cubic_cell_side_angstrom": 10.512, "positions_angstrom": {"Ga": [[1.31, 6.21, 6.03], [3.97, 7.4, 0.09], [10.3, 10.1, 7.07], [4.35, 0.03, 0.27], [5.29, 4.41, 9.97], [2.52, 6.68, 3.09], [6.52, 3.3, 5.82], [3.5, 8.26, 5.56], [8.46, 9.19, 4.76], [2.5, 0.99, 8.17], [6.41, 6.78, 4.97], [9.56, 4.28, 5.47], [1.02, 9.65, 0.74], [1.06, 6.56, 0.7], [0.58, 2.26, 10.42], [8.81, 2.38, 8.0]], "O": [[3.76, 7.84, 8.86], [4.95, 7.25, 6.11], [4.99, 8.83, 0.73], [4.43, 9.85, 6.11], [2.65, 0.06, 1.06], [1.96, 7.87, 6.53], [4.02, 0.31, 8.97], [3.2, 2.53, 3.65], [5.3, 6.71, 3.46], [8.04, 0.93, 9.09], [2.41, 1.59, 6.45], [8.02, 3.48, 4.58], [8.35, 10.14, 3.13], [1.47, 5.26, 7.58], [5.53, 10.01, 3.66], [10.18, 9.35, 5.38], [0.85, 0.75, 3.63], [3.18, 4.9, 2.36], [7.09, 9.73, 5.83], [6.55, 9.16, 8.88], [8.66, 4.84, 2.31], [2.71, 8.38, 3.92], [2.66, 7.41, 1.34], [8.58, 9.14, 10.43], [4.79, 3.9, 5.44], [6.83, 5.36, 6.07], [7.27, 7.49, 1.59], [2.51, 5.68, 4.73], [1.26, 10.13, 8.16], [2.21, 5.17, 10.4], [8.03, 7.45, 4.3], [0.85, 8.18, 10.06], [9.06, 9.12, 8.0], [6.26, 4.0, 2.68], [4.52, 4.52, 8.32], [9.84, 1.36, 6.81], [9.33, 4.16, 7.27], [1.56, 3.04, 1.34], [7.09, 3.03, 7.53], [5.78, 1.51, 5.3], [0.15, 8.83, 2.16], [0.0, 0.72, 0.69], [6.98, 3.83, 10.29], [0.28, 3.33, 4.56], [4.08, 3.36, 0.39], [10.12, 5.9, 10.25], [0.74, 6.15, 2.51], [8.14, 2.16, 2.23], [1.85, 2.44, 9.1], [7.82, 6.35, 9.2], [10.14, 6.02, 5.28], [9.67, 3.15, 9.63], [5.79, 0.95, 0.93], [5.28, 6.09, 0.28]], "Si": [[8.01, 9.82, 9.07], [2.78, 4.09, 0.98], [7.82, 3.59, 2.93], [5.74, 10.39, 5.24]], "Zn": [[7.06, 1.96, 10.47], [6.7, 7.64, 10.21], [4.54, 3.98, 3.48], [9.44, 7.58, 9.39], [8.52, 4.91, 0.2], [0.76, 1.67, 5.4], [6.75, 0.62, 2.54], [9.75, 0.94, 2.55], [2.67, 4.16, 8.58], [4.73, 5.44, 6.7], [1.95, 8.3, 8.43], [3.86, 2.13, 5.44], [0.99, 9.32, 3.89], [4.86, 9.26, 8.02], [8.76, 8.68, 1.81], [1.83, 4.03, 3.81], [0.02, 4.76, 8.7], [9.54, 6.35, 3.41], [7.58, 5.07, 7.84], [6.32, 5.85, 2.0], [5.62, 8.42, 2.53], [2.32, 1.35, 2.46]]}}, "density": {"method": "The volume that VASP's r²SCAN+rVV10 gave after the learned potential's quench.", "known_error": "It was 4% from the measured density (root mean square) in 45 oxide glasses and dense films.", "g_per_cm3": 5.05}, "thermal_conductivity": {"method": "Calculated by the harmonic theory of Allen and Feldman, in r²SCAN+rVV10 without spin, by our plane-wave PAW DFT code. That relaxed the cell's atoms again at its volume, to 0.003 eV/Å, and found its force constants by perturbation theory, at 500 eV and Γ. They were interpolated to 4×4×4 wavevectors, with the long-ranged forces of the Born charges. A mode's diffusivity sums its couplings to the others by the heat flux, and we gave that sum's delta function a Gaussian's standard deviation of 1.1 meV, which is four spacings of the lower half of the modes. The modes have Bose–Einstein statistics, and the structure is frozen at every temperature. Anharmonicity, the long free paths of sound waves, any electrons' heat and a film's interfaces are left out.", "known_error": "It usually reads low, and it failed its check on films. For about 55 bulk oxide glasses at room temperature, it gave a median 0.8 of the measured value, and 0.65 to 1.1 for eight in ten. About a quarter of those were measured as diffusivities, which we multiplied by our own heat capacities. For 19 oxide and nitride films the median was 0.8 too, but that range was 0.5 to 1.6, and it predicted the changes between one laboratory's films no better than assuming none. In–Zn and In–Ga–Zn oxides read 0.45 to 0.75, and no oxide of Hf or Zr could be checked. Other temperatures are nearly unchecked, and the cold values can be much lower still, as Si₃N₄'s was at 100 K.", "at_300_k_w_per_m_k": 0.75, "along_x_y_and_z_at_300_k_w_per_m_k": [0.764, 0.735, 0.75], "by_temperature_w_per_m_k": {"100 K": 0.449, "150 K": 0.577, "200 K": 0.658, "250 K": 0.712, "300 K": 0.75, "400 K": 0.796, "500 K": 0.821, "600 K": 0.836}}, "dielectric_response": {"method": "Perturbation theory in r²SCAN+rVV10 by our DFT code, on a shifted 2×2×2 mesh, with the ions' part from the harmonic modes at Γ. One soft mode can dominate that part in a cell.", "known_error": "These weren't themselves checked against measurements. In 356 oxide cells both constants were a median 2% above those of a method in VASP, whose static constant erred by about 25% against measured oxides. That one was 1.6 to 1.8 times too high for five of nine films with much La or Zr, and only 0.4 to 0.6 of the four highest measured constants, those of Nb₂O₅, SrTa₂O₆, LaLuO₃ and a bismuth borate.", "electronic_dielectric_constant": 3.59, "static_dielectric_constant": 10.6, "mean_born_charges_e": {"Ga": 2.86, "O": -1.94, "Si": 3.2, "Zn": 2.1}}, "run_times": ["r²SCAN+rVV10 relaxation, perturbation theory with a field and Allen–Feldman sums in our DFT code (96 atoms): 495 s on 16 vCPUs (AMD EPYC)."]}